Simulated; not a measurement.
{"formula": "BF3", "space_group": "P2_1/c", "property": "relaxed structure and formation energy", "method": {"name": "r²SCAN+rVV10", "program": "dft", "known_error": "On crystals of molecules or chains in our tests, it missed measured formation enthalpies by 0.07 eV per atom and volumes by 3% on average; but in 131 F-rich crystals, r²SCAN+rVV10, mostly without a U, made every volume smaller than the measured one, by 6% on average. Its competing phases and elements may have used any of our builds. Put on one zero, their energies agreed within 0.13 meV per atom in nine of ten, but about one magnetic run in fifty ended in another state."}, "notes": ["The hull is built from a list of measured and predicted phases of these elements, in the same method. Most of those were relaxed by a learned potential and then loosely by DFT, which in a few left the potential's cell as it was.", "The cohesive energy is relative to free atoms, and not to free molecules.", "A label such as B1 counts that element's sites, in the structure's order.", "The formation energy is relative to α-rhombohedral B and F₂ molecules.", "In a crystal of molecules, the gap in r²SCAN+rVV10 was typically 35 to 45% narrower than by G₀W₀ in our tests."], "caution": "Some of these results are doubtful; see the notes after them.", "values": {"formation_energy_eV_per_atom": -3.015, "energy_above_hull_meV_per_atom": 0, "cohesive_energy_eV_per_atom": 5.26, "band_gap_eV": 9.35, "gap_is_direct": false, "least_direct_gap_eV": 9.52, "density_g_per_cm3": 2.25, "volume_Å3_per_atom": 12.49, "magnetic_order": "none", "dimensions_of_bonding": 0, "is_polar": false, "nearest_neighbours_Å": {"B–F": 1.31}, "neighbours": {"B1 and B2": "3 F at 1.31 to 1.32 Å", "F1, F2, F3, F4, F5 and F6": "1 B at 1.31 to 1.32 Å"}, "lowest_mixture_of_other_formulas": [{"formula": "B2F4", "space_group": "P2_1/c", "share_of_atoms": 0.75, "formation_energy_eV_per_atom": -2.539, "structure_is_from": "the Materials Project"}, {"formula": "F2", "space_group": "Cmce", "share_of_atoms": 0.25, "formation_energy_eV_per_atom": -0.092, "structure_is_from": "the Materials Project"}], "energy_above_that_mixture_meV_per_atom": -1087}, "measured": ["Measured at an unlisted temperature: a = 4.779 Å, b = 14.000 Å, c = 7.430 Å and β = 107.60° (Mootz and Steffen, Zeitschrift für anorganische und allgemeine Chemie 483, 171, 1981; COD 1538324). The relaxed volume is 15.7% smaller. In the measured cell, the relaxed fractional coordinates put the farthest atom 0.54 Å from its measured place. One B atom's 3 nearest F in the measured crystal lie at a mean of 1.28 Å, and in the relaxed one the same atoms lie at a mean of 1.31 Å. Either the calculation or the measurement may be at fault, since published coordinates are often much less sure than the cell.", "Measured on BF3 (phase not stated): density 1.87 g/cm³ (143 K, solid, relative density).", "Measured on BF3 (P-1): volume 14.54 Å³/atom (diffraction)."], "structure": {"cell": {"a": 4.441, "b": 13.515, "c": 6.96, "beta": 106.91}, "sites": [["B", "4e", -0.0015, 0.1155, 0.2371], ["B", "4e", 0.3516, 0.6356, 0.7837], ["F", "4e", 0.0575, 0.1178, 0.0621], ["F", "4e", 0.2657, 0.578, 0.2483], ["F", "4e", 0.2074, 0.1516, 0.3971], ["F", "4e", 0.2288, 0.7165, 0.8364], ["F", "4e", 0.2577, 0.549, 0.8315], ["F", "4e", 0.4382, 0.1419, 0.8137]], "relaxed_in": "r²SCAN+rVV10", "before_relaxation": {"source": "a measured one from the Crystallography Open Database", "space_group": "P2_1/c", "cell": {"a": 4.779, "b": 14, "c": 7.43, "beta": 107.6}, "sites": [["B", "4e", 0.0203, 0.1155, 0.2781], ["B", "4e", 0.3604, 0.6367, 0.7328], ["F", "4e", 0.0412, 0.1284, 0.1094], ["F", "4e", 0.1988, 0.576, 0.193], ["F", "4e", 0.236, 0.1455, 0.422], ["F", "4e", 0.2521, 0.7141, 0.7694], ["F", "4e", 0.2683, 0.5564, 0.7797], ["F", "4e", 0.4316, 0.1371, 0.8452]]}}, "notes_on_the_results": {"notes": ["DFT reaches this structure both by itself and after a learned potential has taken the relaxation's first steps. No distortion of lower symmetry was looked for, except any that an order of spins or orbitals brings, so the crystal may be unstable against one.", "The crystal's relaxation moved far from the starting structure.", "Its volume ends 16% smaller and its cell's a ends 7% shorter than in the measured structure from which it began. The calculation leaves out thermal and zero-point expansion.", "The strongest bonds, judged by their lengths, form separate BF₃ groups, and the shortest contact between those is B–F at 2.48 Å.", "Another structure of this formula, a measured one (COD 1511120) in space group P-1, is level with the crystal, and has nearly the same volume.", "No moments survive from a start with parallel spins.", "The band gap is indirect, from a point near k = (0.45, 0, −0.43) to Γ. The least direct gap lies at Γ. Here k is in the reciprocal axes of the conventional cell."]}, "run_times": {"relaxation_and_ground_state": ["The learned potential PET-MAD, first guess at the structure, which DFT may not use (32 atoms): 16 s on 4 vCPUs (Intel Xeon).", "r²SCAN+rVV10 single point, 2 runs (32 atoms, spin-polarised): 28 s (20 k-points) and 37 s (24 k-points) on 4 vCPUs (Intel Xeon Platinum 8488C).", "r²SCAN+rVV10 relaxation, 3 runs (32 atoms): from 13 s (16 k-points, 2 steps) to 2.4 min (24 k-points, 10 steps) on 4 vCPUs, summing to 3.1 min.", "r²SCAN+rVV10 relaxation (32 atoms, 96 k-points, 2 steps): 15 s on 16 vCPUs (AMD EPYC).", "r²SCAN+rVV10 single point with band energies, 3 runs (32 atoms, 24 k-points): from 15 s (bands at 10 k-points) to 39 s (bands at 78 k-points) on 4 vCPUs (Intel Xeon 6975P-C), summing to 70 s.", "Together these used 26 vCPU-minutes."]}}